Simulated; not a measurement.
{"film": "amorphous In–Ga–Zn oxide (In:Ga:Zn = 2:2:1)", "atoms_in_a_cell": {"In": 28, "Ga": 28, "Zn": 14, "O": 98}, "method": "Plane-wave PAW calculations in our DFT code, on periodic amorphous cells of about 72 metal atoms, which a learned potential quenched and r²SCAN relaxed. The other methods are single points there, and the nuclei are at rest. DD-PBE0 has 1/ε∞ of exact exchange, and HISS is a double range-separated hybrid. DD-RSH-CAM has Thomas and Fermi's range here, counting the d shells, which isn't fitted to ε(q) as the published method's is. In the gaps that share is 0.278 and that range 1.28 Å⁻¹, while for ε∞ DD-PBE0's share is 1.11 over r²SCAN's ε∞ of the cell. The structures are from the one k-point (¼, ¼, ¼), and the levels and masses from a 2×2×2 mesh that includes Γ. Permittivities are by perturbation theory, with the field on a shifted 2×2×2 mesh. The middle of the smooth cutoff is at 540 eV, or 510 in the hybrids and 570 in TASK, and the ageing's trials were at 330.", "film's_making": "The film is modelled by 8 cubic, periodic and stoichiometric cells of 168 atoms, with no surface and no hydrogen of their own. A learned potential cooled each from a melt, at 10 K/ps from 1,900 to 700 K, at no pressure. r²SCAN relaxed the cells to zero pressure, though a cube keeps a shear stress of about 1 GPa, and aged them: it put a vacancy (neutral, and +2) or a proton at each O, or a hydride beside each metal atom, relaxed, undid that and relaxed again, and kept any form that was over 0.04 eV lower with no O–O or metal–metal bond. A wider search can still find lower ones. A sputtered or ALD film isn't made so, and its structure may differ.", "definitions": "The gap is from the highest filled level to the lowest empty one. The former is a localised tail state, so it isn't a Tauc gap. An edge's zero is the electrostatic potential within 0.5 Å of the O nuclei, less the free atom's, as a mean. It depends on the PAW datasets, so only changes between films in one method mean anything. Those aren't band offsets, since the zero moves with O's neighbours, as a core level does. The mass is the mean of three at the conduction band's minimum, with no carriers. The ions' part is harmonic and at fixed strain, and one soft mode can raise it greatly, so a film's is its cells' median. A metal atom is bonded to each O within 2.65 Å for In, 2.4 for Ga and 2.5 for Zn. The number of atoms that a state is spread over is the inverse of the sum of their shares' squares. Bragg strength is the mean of the three largest |⟨exp(ik·r)⟩|², and crystal-like atoms are counted by Steinhardt's q₆, each for the more ordered of the cations and the anions. A cell that passed 0.35 or 25% was dropped.", "known_errors": "In one cell of InGaZnO₄, Γ alone gave gaps within 0.05 eV (1.1%) of this mesh's in r²SCAN, TASK, HSE06, PBE0, DD-RSH-CAM and G₀W₀, and finer meshes raised r²SCAN's ε∞ by 0.4%. G₀W₀'s gap there, at Γ, was 21% wider from HSE06 than from r²SCAN. Before any ageing, eight cells of InGaZnO₄ that were three times as large had mean gaps at Γ 11 ± 4% narrower in r²SCAN and 7 ± 2% in HSE06 than eight of this size (with standard errors). So the gap isn't converged in size, probably since a larger cell holds a deeper tail state. In r²SCAN those cells were 1.3 ± 0.8% denser, and their mean bonds 0.1 to 0.2% longer. For ten cells drawn at random across the films, r²SCAN in VASP (at 600 eV, with its own PAW datasets) gave gaps at Γ 1.2 to 2.7% narrower than our DFT code's, and pressures of 0.8 to 1.1 GPa, which our DFT code's stiffnesses turn into 0.8 to 1.2% more volume. With harder datasets, at 750 eV and Γ alone, one of them had −0.6 GPa.", "lab_check": "Against measured films, r²SCAN's densities of InGaZnO₄, In₂O₃ and Ga₂O₃ were 2.3% off and the peaks of six bond lengths 0.9% (root mean squares), within our bars of 5 and 2%. Ten measured gaps, of eight compositions from In:Ga:Zn 1:0:1 to Ga₂O₃, were compared with the nearest of ours. On average HSE06's were 21% too narrow, which misses our bar of 15%, r²SCAN's 56%, TASK's 25% and those of G₀W₀ on r²SCAN 6%, while HISS's were 8% too wide, DD-PBE0's 9% and DD-RSH-CAM's 34%. A measured gap is an extrapolated onset, which leaves out the tail states that set these. HSE06's changes with composition were off by 18% of the measured changes (0.14 eV), within our bar of 50%. With no bar set, for InGaZnO₄ and Ga₂O₃ the root of DD-PBE0's ε∞ was 3 to 5% under the refractive index at 620 to 980 nm, and that ε∞ with the ions' part was 1 and 10% over the static permittivity. The masses and edges weren't checked.", "cell": 2, "structure_in_r²SCAN": {"cube's_side_Å": 12.8972, "positions_Å": ["In 1.576 4.328 8.949", "In 12.620 7.093 10.635", "In 5.378 1.336 0.760", "In 0.894 4.547 12.196", "In 0.582 9.268 5.087", "In 12.460 2.604 4.070", "In 7.321 4.940 6.156", "In 6.266 1.885 10.691", "In 7.137 0.423 7.945", "In 10.990 7.995 6.642", "In 12.699 0.266 9.829", "In 3.135 7.479 2.745", "In 7.563 11.175 11.475", "In 4.087 5.731 5.695", "In 0.940 11.525 7.141", "In 9.412 0.888 11.489", "In 3.936 12.752 5.558", "In 10.564 11.907 6.712", "In 3.236 0.750 8.898", "In 0.734 5.600 5.646", "In 5.115 3.182 7.894", "In 9.011 2.029 5.764", "In 7.792 8.167 5.140", "In 11.527 9.875 8.913", "In 3.211 10.729 1.465", "In 2.078 10.348 10.385", "In 8.214 10.004 8.281", "In 8.743 1.671 2.328", "Ga 10.118 11.461 1.102", "Ga 9.074 3.296 8.788", "Ga 6.220 5.587 3.412", "Ga 9.489 5.453 11.307", "Ga 4.269 4.502 1.225", "Ga 1.439 7.832 7.999", "Ga 6.075 2.339 4.980", "Ga 3.703 7.355 10.316", "Ga 5.874 9.492 3.346", "Ga 11.749 3.207 10.337", "Ga 8.052 3.548 0.349", "Ga 11.281 3.510 0.746", "Ga 8.253 8.992 1.471", "Ga 4.258 11.977 11.791", "Ga 1.907 8.119 12.625", "Ga 7.008 7.720 10.601", "Ga 5.924 10.417 6.288", "Ga 4.048 4.397 10.855", "Ga 1.267 4.801 2.438", "Ga 12.129 7.104 2.932", "Ga 6.326 5.858 12.794", "Ga 10.534 4.514 6.349", "Ga 1.286 12.354 3.608", "Ga 3.433 9.001 5.901", "Ga 10.627 6.727 0.749", "Ga 8.851 6.583 8.260", "Ga 11.102 0.017 3.708", "Ga 12.171 10.461 11.987", "Zn 5.327 10.732 9.344", "Zn 10.358 9.739 3.852", "Zn 9.653 4.611 3.208", "Zn 0.925 12.456 0.366", "Zn 2.458 1.608 11.899", "Zn 5.353 9.138 12.809", "Zn 0.111 9.498 1.768", "Zn 7.518 12.194 4.955", "Zn 12.343 1.992 7.235", "Zn 9.596 8.490 11.394", "Zn 5.636 7.518 7.756", "Zn 6.628 11.707 1.705", "Zn 2.483 2.695 6.028", "Zn 2.559 1.803 2.414", "O 6.957 2.559 6.678", "O 9.150 4.087 5.152", "O 1.984 1.052 0.734", "O 2.983 2.921 8.075", "O 3.181 5.643 9.840", "O 8.171 3.695 2.199", "O 2.489 4.559 5.374", "O 11.917 10.073 6.782", "O 7.552 1.360 4.271", "O 1.975 8.710 1.447", "O 9.827 8.315 4.982", "O 12.636 8.042 8.812", "O 2.539 12.866 7.128", "O 0.680 2.155 5.812", "O 11.036 9.619 10.891", "O 7.563 6.182 4.454", "O 4.641 5.178 12.397", "O 1.396 5.992 7.650", "O 5.906 5.371 1.640", "O 5.402 3.639 9.945", "O 9.213 7.912 0.365", "O 5.415 5.077 7.114", "O 4.166 2.763 1.708", "O 12.781 0.553 3.226", "O 7.291 8.398 2.901", "O 2.942 0.245 3.700", "O 5.989 12.384 6.299", "O 12.273 2.991 12.126", "O 7.131 11.635 9.211", "O 7.112 0.632 1.600", "O 5.478 10.598 11.391", "O 5.955 9.546 7.968", "O 5.912 4.096 4.504", "O 4.390 1.939 5.669", "O 0.495 11.082 9.197", "O 10.757 6.858 11.463", "O 12.204 8.931 3.475", "O 8.428 6.611 10.106", "O 12.812 7.471 5.878", "O 1.330 11.285 2.067", "O 11.805 10.715 0.864", "O 9.476 2.326 0.149", "O 8.068 1.883 9.363", "O 9.667 8.404 8.261", "O 12.884 4.668 1.141", "O 5.709 8.882 5.090", "O 12.875 4.963 10.288", "O 2.513 8.462 9.436", "O 10.771 1.437 4.841", "O 7.842 10.257 6.114", "O 0.943 11.317 5.058", "O 10.578 11.483 4.672", "O 3.908 7.494 6.826", "O 4.620 6.492 3.829", "O 7.461 7.119 7.070", "O 6.414 11.244 3.571", "O 4.081 10.693 5.907", "O 3.648 8.254 11.969", "O 9.513 11.790 12.302", "O 1.797 9.342 6.924", "O 10.045 4.048 10.200", "O 7.389 0.351 11.546", "O 0.027 2.769 8.929", "O 0.790 6.249 3.503", "O 5.302 1.199 8.766", "O 10.086 0.079 2.172", "O 6.487 7.597 12.367", "O 9.947 11.198 8.551", "O 2.523 3.497 11.421", "O 6.458 2.824 12.630", "O 10.425 6.058 7.287", "O 10.525 6.252 2.661", "O 2.500 8.611 4.353", "O 1.747 0.830 10.277", "O 0.711 9.232 11.666", "O 7.999 9.296 10.488", "O 12.213 7.631 1.125", "O 10.916 3.058 2.523", "O 5.461 7.387 9.710", "O 2.828 5.548 1.722", "O 4.583 9.193 2.007", "O 4.458 0.944 11.677", "O 1.379 3.152 3.144", "O 2.651 11.164 12.323", "O 10.238 4.969 0.172", "O 10.325 2.905 7.376", "O 9.411 10.209 2.233", "O 10.967 1.386 10.236", "O 8.251 4.742 8.040", "O 7.129 10.181 0.548", "O 4.757 12.085 0.878", "O 8.725 0.108 6.542", "O 3.680 11.653 9.800", "O 1.292 6.587 11.919", "O 12.729 12.171 11.712", "O 11.976 4.431 5.246", "O 7.836 5.045 12.179", "O 12.221 0.052 7.631"]}, "network_in_r²SCAN": {"percent_of_atoms_by_their_number_of_bonds": {"In": {"4": 7, "5": 50, "6": 39, "7": 4}, "Ga": {"4": 75, "5": 25}, "Zn": {"4": 79, "5": 21}, "O": {"3": 66, "4": 32, "5": 2}}, "bonds'_quartiles_Å": {"In–O": [2.093, 2.152, 2.236], "Ga–O": [1.832, 1.869, 1.898], "Zn–O": [1.936, 2.001, 2.081]}, "percent_of_linked_polyhedra_that_share": {"a corner": 83, "an edge": 17, "a face": 0}, "radius_of_a_cell's_widest_void_to_the_nuclei_Å": 2.4, "Bragg_strength": 0.17, "percent_of_crystal-like_atoms": 3, "mean_Bader_charges_e": {"In": 1.94, "Ga": 1.94, "Zn": 1.33, "O": -1.3}}, "edge_states_in_HSE06": {"highest_filled": {"atoms_that_it_is_spread_over": 2, "percent_on": {"In": 2, "Ga": 1, "Zn": 7, "O": 90}}, "lowest_empty": {"atoms_that_it_is_spread_over": 145, "percent_on": {"In": 27, "Ga": 14, "Zn": 8, "O": 52}}}, "warnings_on_these_values": ["permittivities: soft_polar_mode"], "values": {"gap, in eV": {"r²SCAN": 1.3, "TASK": 2.25, "HSE06": 2.39, "HISS": 3.34, "DD-PBE0": 3.36, "DD-RSH-CAM": 4.12, "G₀W₀ on r²SCAN": 2.73}, "valence edge against a reference at the O atoms, in eV": {"r²SCAN": -10.09, "TASK": -10.57, "HSE06": -10.89, "HISS": -11.93, "DD-PBE0": -11.5, "DD-RSH-CAM": -12.28}, "conduction edge against a reference at the O atoms, in eV": {"r²SCAN": -8.78, "TASK": -8.32, "HSE06": -8.5, "HISS": -8.59, "DD-PBE0": -8.14, "DD-RSH-CAM": -8.16}, "electron's effective mass, in m₀": {"r²SCAN": 0.233, "TASK": 0.29, "HSE06": 0.258}, "optical permittivity ε∞": {"r²SCAN": 4.03, "DD-PBE0": 3.63}, "ions' part of the static permittivity": {"r²SCAN": 11.4}, "density, in g/cm³": {"r²SCAN": 5.92}, "mean In–O bond, in Å": {"r²SCAN": 2.176}, "mean Ga–O bond, in Å": {"r²SCAN": 1.881}, "mean Zn–O bond, in Å": {"r²SCAN": 2.021}, "mean number of bonds of In": {"r²SCAN": 5.39}, "mean number of bonds of Ga": {"r²SCAN": 4.25}, "mean number of bonds of Zn": {"r²SCAN": 4.21}, "mean number of bonds of O": {"r²SCAN": 3.36}}, "run_times": ["single points in r²SCAN, TASK, HSE06, HISS, DD-PBE0, DD-RSH-CAM, with the search for lower states, in our DFT code (168 atoms): 210 s on one H200.", "G₀W₀ on r²SCAN, in our DFT code (168 atoms): 36 s on one H200.", "effective masses by perturbation theory, in r²SCAN, TASK and HSE06, in our DFT code (168 atoms): 21 s on one H200.", "permittivities by perturbation theory, in r²SCAN and then DD-PBE0, in our DFT code (168 atoms): 172 s on one H200."]}